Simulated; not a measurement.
{"title": "On MgF₂(110), SiCl₃(CH₃) hands one Cl to one Mg atom, and leaves with one of the surface's halogen atoms", "sort": "barrier of a ligand exchange", "process": "A model of a step in thermal atomic layer etching. Materials and reagents are varied systematically, so this pair needn't be a known or workable etch.", "equation": "F* + SiCl₃(CH₃) → Cl* + SiFCl₂(CH₃)", "notation": "A star marks what is bound to the surface. Each gas is the one written molecule, though some would condense or form dimers, as those of Al and Ga do strongly.", "surface": "MgF₂(110). The reacting atom is one of the top Mg atoms, chosen for its low coordination. It starts with 5 F as neighbours, of which no F is terminal. Only paths that hand the ligand to that atom were searched.", "series": [{"series": "On fluorides and fluorinated surfaces, SiCl₃(CH₃) hands one Cl to a metal atom, and leaves with one of the surface's halogen atoms", "what_changes": "the surface", "here": "MgF₂(110)"}, {"series": "On the (110) face of a rutile difluoride, SiCl₃(CH₃) hands one Cl to a metal atom, and leaves with one of the surface's halogen atoms", "what_changes": "the compound", "here": "MgF₂"}, {"series": "On MgF₂(110), a reagent hands one Cl to one Mg atom, and leaves with one of the surface's halogen atoms", "what_changes": "the reagent", "here": "SiCl₃(CH₃)"}, {"series": "On MgF₂(110), a compound of Si hands one Cl to one Mg atom, and leaves with one of the surface's halogen atoms", "what_changes": "the ligands that stay", "here": "SiCl₃(CH₃)"}], "method": {"slab": "The slab was cut from the crystal, at r²SCAN+rVV10's lattice, as a stoichiometric and nonpolar one whose ending the learned potential PET-MAD chose. Both its sides were relaxed in r²SCAN+rVV10 before its lowest atoms were held. For this record DFT relaxed all but the 40 held atoms of the slab's 144 (Mg₄₈F₉₆), in a periodic cell of 13.02 by 13.78 Å at 62° (1.58 nm²) that is 27.5 Å high.", "dft": "Plane-wave PAW DFT, with a cutoff of 570 eV (around which the plane waves fade out), the Γ point alone, Gaussian smearing of 0.02 eV and a dipole correction. Each gas is one molecule in a box, at the same cutoff. Structures were converged on r²SCAN+rVV10's own forces, to 0.03 eV/Å unless a doubt says otherwise, by our optimiser, in which a learned potential only chooses the next point. Each energy is then a single point with a search for lower electronic states, magnetic ones included. The values in HSE06-D3(BJ), rev-vdW-DF2, RPBE and ωB97M-V are such single points on r²SCAN+rVV10's structures, and not those methods' own minima or saddles. RPBE has no dispersion term, so can put a state that dispersion binds, as it does a large adsorbed molecule, far too high.", "search": "Paths were searched with the potential PET-MAD (PET-MAD-S 1.6, learned from r²SCAN without spin), with D3(BJ) added. From 48 choices of reacting atoms it relaxed 202 poses with the bonds half made, tried to climb from 32 of them to saddles, and drove the bonds from 20 other starts, and found 43 paths, repeats included. The choices were of these sorts: Si goes to a bridging F that isn't bonded to that Mg atom; Si goes to a bridging F of the same Mg atom. 3 of the lowest paths were then tried in DFT. The record gives one that runs downhill from the gas if there is one, and otherwise the lowest, preferring those without side reactions. Each saddle has a negative curvature in DFT, and was followed down on both sides. A lower path, or another reaction altogether, may exist. Any barrier between the gas and the path's start wasn't searched for in DFT. Where a path's products lie above its saddle, it was ranked mostly by their energy in the potential. The potential also searched for deeper bound states, from about 30 starts in which the ligand had already passed.", "zero_point_terms": "They are harmonic, from the vibrations of 17 atoms at and around the reacting bonds, with all the others held.", "warnings": "The optimiser's points go through the program's interface for dynamics, which can warn of a trajectory's energy whenever the search jumps to an unrelated structure. A real change of electronic state at a given structure shows against its single point, and is then listed as a doubt."}, "known_errors": ["This sort missed our check against the temperatures at which chlorosilanes begin to exchange Cl for F on fluoride powders, which tests only an order. Over 14 cases, the path's highest point over the free reagent in r²SCAN+rVV10 put 16 of 22 like pairs (73%) in the measured order, where the mark was 75% and chance gives 50%. No other reagent or sort of surface was tested. Si(CH₃)₄, which doesn't react, lay above SiCl₄ on 5 of the 5 fluorides that have both values, where the mark was 5 of 6. No single step's measured barrier was found.", "A search with twice the effort and another seed led DFT to a highest saddle or a product over 0.1 eV lower in 8 of 28 repeated cases (by up to 1.19 eV), and to another sort of outcome in 3. On bare oxides alone, it found a lower one in 4 of 7. A finer k-mesh changed 14 cases' energies by 0.003 eV on average (0.4% of their mean size), and by at most 0.01.", "Molecules and crystals passed our check of the changes between like cases, against measured or tabulated enthalpies, which include the vibrations that these energies lack. r²SCAN+rVV10's mean errors, with their shares of the enthalpies' mean size, were 0.17 eV (5%) for 19 sublimations of halides, 0.10 eV (9%) for 13 gaseous dimers and adducts, 0.31 eV (33%) for 9 gas reactions that each exchange two to four F for Cl (half of it from InF₃ alone) and 0.33 eV (35%) for 4 reactions that form gaseous acetylacetonates. In the first two groups its values mostly lie above the enthalpies. On r²SCAN+rVV10's structures the four shares were 4, 8, 50 and 52% in HSE06-D3(BJ); 11, 10, 39 and 46% in rev-vdW-DF2; 43, 42, 41 and 53% in RPBE; 4, 5, 35 and 24% in ωB97M-V.", "Energies are electronic ones, extrapolated to no smearing, with no zero-point, thermal or entropy terms and no spin–orbit coupling. They hold for this slab and coverage, and the slab's size wasn't varied for this case."], "reacting_bonds": {"site_and_mechanism": "Si goes to a bridging F that isn't bonded to that Mg atom", "bonds_to_form": ["Cl148–Mg47", "Si145–F129"], "bonds_to_break": ["Si145–Cl148"]}, "outcome": "Two saddles were found on the path. Off this path, a larger rise is the leaving molecule's desorption (with any later settling of the surface), after the exchange, from the most strongly bound state that a separate search found.", "values": [{"quantity": "barrier", "definition": "The energy of saddle 2 less that of the path's start. It's the path's largest rise from a minimum to a later saddle.", "eV": {"r²SCAN+rVV10": 0.84, "HSE06-D3(BJ)": 0.84, "rev-vdW-DF2": 0.8, "RPBE": 0.91, "ωB97M-V": 0.82}, "agreement": "The slab's 4 methods with dispersion span 0.04 eV, or 5% of r²SCAN+rVV10's value.", "zero_point_term_to_add_eV": {"r²SCAN+rVV10": 0.0}}, {"quantity": "saddle's energy from the gas", "definition": "The energy of saddle 2 less that of the reactants apart. It's negative where the saddle lies below the gas's level.", "eV": {"r²SCAN+rVV10": -0.1, "HSE06-D3(BJ)": -0.17, "rev-vdW-DF2": 0.02, "RPBE": 0.96, "ωB97M-V": -0.11}, "agreement": "The slab's 4 methods with dispersion lie on both sides of zero, and span 0.19 eV. RPBE, without dispersion, has the opposite sign to r²SCAN+rVV10.", "zero_point_term_to_add_eV": {"r²SCAN+rVV10": 0.02}}, {"quantity": "reverse barrier", "definition": "The energy of saddle 2 less that of the path's end. It's the largest such rise on the way back from the path's end.", "eV": {"r²SCAN+rVV10": 0.59, "HSE06-D3(BJ)": 0.58, "rev-vdW-DF2": 0.44, "RPBE": 0.33, "ωB97M-V": 0.6}, "agreement": "The slab's 4 methods with dispersion span 0.16 eV, or 27% of r²SCAN+rVV10's value.", "zero_point_term_to_add_eV": {"r²SCAN+rVV10": -0.01}}, {"quantity": "largest rise", "definition": "Each method's own largest rise from one state to a later one, between the reactants and the products, among the path's states that it calculated. In r²SCAN+rVV10 it's from the path's start to saddle 2.", "eV": {"r²SCAN+rVV10": 0.84, "HSE06-D3(BJ)": 0.84, "rev-vdW-DF2": 0.8, "RPBE": 0.96, "ωB97M-V": 0.82}, "agreement": "The slab's 4 methods with dispersion span 0.04 eV, or 5% of r²SCAN+rVV10's value.", "zero_point_term_to_add_eV": {"r²SCAN+rVV10": 0.0}}, {"quantity": "adsorption energy", "definition": "The energy of the path's start less that of the reactants apart. It's negative where the gas binds, before it reacts. Only places near the reacting sites were searched.", "eV": {"r²SCAN+rVV10": -0.94, "HSE06-D3(BJ)": -1.01, "rev-vdW-DF2": -0.78, "RPBE": 0.06, "ωB97M-V": -0.93}, "agreement": "The slab's 4 methods with dispersion agree on the sign, and span 0.23 eV, or 24% of r²SCAN+rVV10's value. RPBE, without dispersion, has the opposite sign to r²SCAN+rVV10.", "zero_point_term_to_add_eV": {"r²SCAN+rVV10": 0.02}}, {"quantity": "reaction energy", "definition": "The energy of the products apart less that of the reactants apart. It's negative where the step releases energy. The surface after was relaxed from this path's end, and may not be in its lowest form.", "eV": {"r²SCAN+rVV10": -0.17, "HSE06-D3(BJ)": -0.19, "rev-vdW-DF2": -0.05, "RPBE": 0.08, "ωB97M-V": -0.18}, "agreement": "The slab's 4 methods with dispersion agree on the sign, and span 0.14 eV, or 82% of r²SCAN+rVV10's value. RPBE, without dispersion, has the opposite sign to r²SCAN+rVV10.", "zero_point_term_to_add_eV": {"r²SCAN+rVV10": 0.0}}, {"quantity": "reaction energy before anything leaves", "definition": "The energy of the path's end less that of the reactants apart.", "eV": {"r²SCAN+rVV10": -0.69, "HSE06-D3(BJ)": -0.74, "rev-vdW-DF2": -0.42, "RPBE": 0.63, "ωB97M-V": -0.7}, "agreement": "The slab's 4 methods with dispersion agree on the sign, and span 0.32 eV, or 46% of r²SCAN+rVV10's value. RPBE, without dispersion, has the opposite sign to r²SCAN+rVV10.", "zero_point_term_to_add_eV": {"r²SCAN+rVV10": 0.02}}, {"quantity": "desorption energy of what leaves", "definition": "The energy of the products apart less that of the path's end. It includes the surface's relaxation afterwards, and no barrier to it was searched for.", "eV": {"r²SCAN+rVV10": 0.53, "HSE06-D3(BJ)": 0.55, "rev-vdW-DF2": 0.37, "RPBE": -0.56, "ωB97M-V": 0.52}, "agreement": "The slab's 4 methods with dispersion agree on the sign, and span 0.18 eV, or 34% of r²SCAN+rVV10's value. RPBE, without dispersion, has the opposite sign to r²SCAN+rVV10.", "zero_point_term_to_add_eV": {"r²SCAN+rVV10": -0.02}}, {"quantity": "energy of the deepest bound state that a separate search found", "definition": "From the reactants apart. The potential proposed it, and DFT relaxed it. The way into it wasn't calculated. In it the exchange is done, and the molecule that is to leave is still adsorbed. It has the bonds Mg20–Cl148 2.40, Mg22–Cl148 2.40, Mg44–Cl147 2.71, Mg46–F129 2.08, F129–Si145 1.62, Si145–Cl146 2.01, Si145–Cl147 2.06 and Si145–C149 1.82 Å.", "eV": {"r²SCAN+rVV10": -1.34, "HSE06-D3(BJ)": -1.38, "rev-vdW-DF2": -1.03, "RPBE": -0.08, "ωB97M-V": -1.33}, "agreement": "The slab's 4 methods with dispersion agree on the sign, and span 0.35 eV, or 26% of r²SCAN+rVV10's value. RPBE, without dispersion, has the same sign as r²SCAN+rVV10."}, {"quantity": "rise from that state", "definition": "The energy of the leaving gas and the surface after the step, less that state's. It is the leaving molecule's desorption (with any later settling of the surface), after the exchange, from the most strongly bound state that a separate search found. It matters only if the molecule reaches that state. The other values count from the path's own states.", "eV": {"r²SCAN+rVV10": 1.17, "HSE06-D3(BJ)": 1.19, "rev-vdW-DF2": 0.97, "RPBE": 0.15, "ωB97M-V": 1.14}, "agreement": "The slab's 4 methods with dispersion span 0.22 eV, or 19% of r²SCAN+rVV10's value."}], "rate_constants": {"about": "log₁₀ of rates in s⁻¹ over one saddle at one site, by harmonic transition-state theory. Each takes its method's energies, and r²SCAN+rVV10's quantum vibrations of the atoms that the zero-point terms cover, with those under 50 cm⁻¹ raised to that. The spread is that of the methods with dispersion. It isn't the whole error, since tunnelling, other paths, anharmonic motion and the other atoms' entropy are left out. None is given where a barrier is too low for the theory, or from a molecule that the method binds by under 3kT. They haven't been checked against measurements, and aren't rates of growth or etching.", "tables": [{"of": "From the gas over saddle 2. It's for a free site and an ideal gas at 1 Torr, and holds while adsorbed molecules mostly desorb again. None is given where they would mostly fill the site.", "rates": [{"celsius": 150, "log10_per_second": {"r²SCAN+rVV10": 0.7, "HSE06-D3(BJ)": 1.5, "rev-vdW-DF2": -0.8, "RPBE": -12.0, "ωB97M-V": 0.8}, "spread_in_decades": 2.3}, {"celsius": 250, "log10_per_second": {"r²SCAN+rVV10": 0.7, "HSE06-D3(BJ)": 1.3, "rev-vdW-DF2": -0.6, "RPBE": -9.6, "ωB97M-V": 0.7}, "spread_in_decades": 1.9}, {"celsius": 350, "log10_per_second": {"r²SCAN+rVV10": 0.7, "HSE06-D3(BJ)": 1.2, "rev-vdW-DF2": -0.4, "RPBE": -8.0, "ωB97M-V": 0.7}, "spread_in_decades": 1.6}]}, {"of": "From the path's start over saddle 2. The molecule can desorb instead, so this doesn't rank gases by how readily they react.", "rates": [{"celsius": 150, "log10_per_second": {"r²SCAN+rVV10": 1.9, "HSE06-D3(BJ)": 1.9, "rev-vdW-DF2": 2.4, "RPBE": null, "ωB97M-V": 2.1}, "spread_in_decades": 0.5}, {"celsius": 250, "log10_per_second": {"r²SCAN+rVV10": 3.8, "HSE06-D3(BJ)": 3.8, "rev-vdW-DF2": 4.2, "RPBE": null, "ωB97M-V": 4.0}, "spread_in_decades": 0.4}, {"celsius": 350, "log10_per_second": {"r²SCAN+rVV10": 5.1, "HSE06-D3(BJ)": 5.1, "rev-vdW-DF2": 5.4, "RPBE": null, "ωB97M-V": 5.3}, "spread_in_decades": 0.3}]}, {"of": "Backwards from the path's end over saddle 2. The molecule can desorb instead, so this doesn't rank gases by how readily they react.", "rates": [{"celsius": 150, "log10_per_second": {"r²SCAN+rVV10": 5.0, "HSE06-D3(BJ)": 5.2, "rev-vdW-DF2": 6.8, "RPBE": null, "ωB97M-V": 4.9}, "spread_in_decades": 1.9}, {"celsius": 250, "log10_per_second": {"r²SCAN+rVV10": 6.3, "HSE06-D3(BJ)": 6.5, "rev-vdW-DF2": 7.8, "RPBE": null, "ωB97M-V": 6.3}, "spread_in_decades": 1.5}, {"celsius": 350, "log10_per_second": {"r²SCAN+rVV10": 7.2, "HSE06-D3(BJ)": 7.4, "rev-vdW-DF2": 8.4, "RPBE": null, "ωB97M-V": 7.2}, "spread_in_decades": 1.2}]}]}, "notes": ["Once the gas had left, the ligand moved to another atom, from Mg47 to Mg20 and Mg22.", "Where two minima follow each other on the path, the saddle between them wasn't located. They can differ in conformation or in bonding.", "Si145–Cl148 parted between intermediate 3 and the path's end, along a rough scan that rose by 0.01 eV at most and stayed below the highest saddle."], "states": {"about": "All of these are r²SCAN+rVV10's, unless a key names another method. An atom's number is its place in the cell, and a bonded neighbour is any atom within about 1.3 times the sum of the covalent radii, which at a saddle can be a mere contact. Energies count from the surface before the step, with any arriving gas far away. An imaginary wavenumber is from DFT's curvature along a direction that the optimiser's model gave, so its size is a lower limit. Stiff vibrations are the harmonic ones above 1300 cm⁻¹, of the atoms around the reacting bonds alone. A slab's gap and edges are those of the whole thin slab at its k-points, surface states and underside included, so they aren't the material's own. Where a molecule has no bound empty level, its LUMO is a state of its box. The dipole is the whole cell's, and is positive where its positive end is on top.", "in_order": [{"state": "the surface before the step", "is": "a minimum", "bonded_neighbours_Å": {"Mg47": "F111 1.91, F96 1.96, F128 1.96, F121 1.96, F118 1.96", "F129": "Mg22 1.90, Mg20 1.90"}, "bader_charges_e": {"Mg47": 1.8, "F129": -0.89}, "gap_eV": {"r²SCAN+rVV10": 6.8, "HSE06-D3(BJ)": 8.13}, "band_edges_from_the_vacuum_eV": {"r²SCAN+rVV10": {"highest_filled": -9.2, "lowest_empty": -2.39}, "HSE06-D3(BJ)": {"highest_filled": -10.34, "lowest_empty": -2.21}}, "dipole_e_Å": 0.0}, {"state": "the arriving gas", "is": "a molecule of SiCH₃Cl₃", "lengths_Å": {"Si145–Cl148": 2.04}, "stiff_vibrations_per_cm": [1443, 1444, 3043, 3127, 3128], "bonded_neighbours_Å": {"Si145": "C149 1.84, Cl147 2.04, Cl146 2.04, Cl148 2.04", "Cl148": "Si145 2.04"}, "bader_charges_e": {"Si145": 2.99, "Cl148": -0.78}, "homo_lumo_gap_eV": {"r²SCAN+rVV10": 7.48, "HSE06-D3(BJ)": 8.03}}, {"state": "the path's start", "is": "a minimum", "energy_eV": -0.94, "lengths_Å": {"Cl148–Mg47": 4.17, "Si145–F129": 3.97, "Si145–Cl148": 2.07}, "stiff_vibrations_per_cm": [1419, 1429, 3034, 3123, 3143], "bonded_neighbours_Å": {"Mg47": "F111 1.94, F121 1.96, F96 1.97, F118 1.98, F128 1.98, Cl146 2.70", "F129": "Mg22 1.91, Mg20 1.91", "Si145": "C149 1.82, Cl147 2.03, Cl146 2.07, Cl148 2.07", "Cl148": "Si145 2.07, Mg48 2.71"}, "bader_charges_e": {"Mg47": 1.79, "F129": -0.89, "Si145": 2.97, "Cl148": -0.78, "sum over the atoms from the gas": 0.04}, "gap_eV": {"r²SCAN+rVV10": 6.76, "HSE06-D3(BJ)": 7.68}, "dipole_e_Å": 0.53, "other_bonds_since_the_reactants": "Mg47–Cl146 and Mg48–Cl148 formed"}, {"state": "saddle 1", "is": "a saddle", "energy_eV": -0.59, "lengths_Å": {"Cl148–Mg47": 3.27, "Si145–F129": 3.74, "Si145–Cl148": 2.07}, "angles_deg": {"Si145–Cl148–Mg47": 101, "Cl148–Si145–F129": 92}, "imaginary_wavenumber_per_cm": 37, "stiff_vibrations_per_cm": [1428, 1438, 3036, 3124, 3138], "bonded_neighbours_Å": {"Mg47": "F111 1.93, F118 1.96, F121 1.96, F96 1.96, F128 1.97", "F129": "Mg22 1.91, Mg20 1.91", "Si145": "C149 1.83, Cl147 2.03, Cl146 2.04, Cl148 2.07", "Cl148": "Si145 2.07"}, "bader_charges_e": {"Mg47": 1.8, "F129": -0.89, "Si145": 2.98, "Cl148": -0.78}, "gap_eV": {"r²SCAN+rVV10": 6.31, "HSE06-D3(BJ)": 7.15}, "dipole_e_Å": 0.27}, {"state": "intermediate 1", "is": "a minimum", "energy_eV": -0.94, "lengths_Å": {"Cl148–Mg47": 2.7, "Si145–F129": 3.99, "Si145–Cl148": 2.07}, "other_bonds_since_the_reactants": "Mg46–Cl146 formed"}, {"state": "intermediate 2", "is": "a minimum", "energy_eV": -0.69, "lengths_Å": {"Cl148–Mg47": 2.69, "Si145–F129": 3.55, "Si145–Cl148": 2.09}}, {"state": "saddle 2", "is": "a saddle", "energy_eV": -0.1, "lengths_Å": {"Cl148–Mg47": 2.63, "Si145–F129": 2.13, "Si145–Cl148": 2.2}, "angles_deg": {"Si145–Cl148–Mg47": 124, "Cl148–Si145–F129": 79}, "imaginary_wavenumber_per_cm": 84, "stiff_vibrations_per_cm": [1445, 1460, 3037, 3120, 3150], "bonded_neighbours_Å": {"Mg47": "F118 1.98, F111 1.98, F121 1.99, F128 1.99, F96 1.99, Cl148 2.63", "F129": "Mg22 2.00, Mg20 2.03, Si145 2.13", "Si145": "C149 1.84, Cl147 2.08, Cl146 2.09, Cl148 2.20, F129 2.13", "Cl148": "Si145 2.20, Mg47 2.63"}, "bader_charges_e": {"Mg47": 1.79, "F129": -0.9, "Si145": 2.95, "Cl148": -0.78}, "gap_eV": {"r²SCAN+rVV10": 5.11, "HSE06-D3(BJ)": 5.98}, "dipole_e_Å": -0.15}, {"state": "intermediate 3", "is": "a minimum", "energy_eV": -0.59, "lengths_Å": {"Cl148–Mg47": 2.6, "Si145–F129": 1.69, "Si145–Cl148": 2.39}, "other_bonds_since_the_reactants": "Mg42–Cl146 formed"}, {"state": "the path's end", "is": "a minimum", "energy_eV": -0.69, "lengths_Å": {"Cl148–Mg47": 2.34, "Si145–F129": 1.65, "Si145–Cl148": 3.54}, "stiff_vibrations_per_cm": [1422, 1446, 3032, 3127, 3139], "bonded_neighbours_Å": {"Mg47": "F121 2.00, F118 2.00, F128 2.04, F96 2.05, F111 2.07, Cl148 2.34", "F129": "Si145 1.65, Mg22 2.27, Mg20 2.27", "Si145": "F129 1.65, C149 1.81, Cl147 2.00, Cl146 2.09", "Cl148": "Mg47 2.34"}, "bader_charges_e": {"Mg47": 1.78, "F129": -0.91, "Si145": 3.06, "Cl148": -0.84}, "gap_eV": {"r²SCAN+rVV10": 4.56, "HSE06-D3(BJ)": 5.36}, "dipole_e_Å": 0.22, "other_bonds_since_the_reactants": "Mg42–Cl146 formed"}, {"state": "the surface after the step", "is": "a minimum", "lengths_Å": {"Cl148–Mg47": 3.8}, "bonded_neighbours_Å": {"Mg47": "F111 1.92, F118 1.96, F121 1.96, F96 1.97, F128 1.97", "Cl148": "Mg22 2.39, Mg20 2.39"}, "bader_charges_e": {"Mg47": 1.8, "Cl148": -0.84}, "gap_eV": {"r²SCAN+rVV10": 5.32, "HSE06-D3(BJ)": 6.15}, "band_edges_from_the_vacuum_eV": {"r²SCAN+rVV10": {"highest_filled": -7.9, "lowest_empty": -2.58}, "HSE06-D3(BJ)": {"highest_filled": -8.54, "lowest_empty": -2.39}}, "dipole_e_Å": -0.18, "other_bonds_since_the_reactants": "Mg20–Cl148 and Mg22–Cl148 formed"}, {"state": "the leaving gas", "is": "a molecule of SiCH₃Cl₂F", "lengths_Å": {"Si145–F129": 1.58}, "stiff_vibrations_per_cm": [1443, 1446, 3039, 3123, 3130], "bonded_neighbours_Å": {"F129": "Si145 1.58", "Si145": "F129 1.58, C149 1.83, Cl147 2.03, Cl146 2.03"}, "bader_charges_e": {"F129": -0.87, "Si145": 3.1}, "homo_lumo_gap_eV": {"r²SCAN+rVV10": 7.93, "HSE06-D3(BJ)": 8.3}}]}, "structures": {"about": "Positions in Å of the reacting groups and the atoms that hold them, with the vacuum along +z. The minima and saddles are r²SCAN+rVV10's. The slab is periodic in its plane, so two bonded atoms may be printed a cell apart.", "the path's start": "Mg20 0.01 1.52 13.93; Mg22 0.00 4.55 13.87; Mg42 -3.26 3.04 13.71; Mg47 3.26 3.04 13.77; Mg48 3.26 6.07 13.77; F96 2.01 4.56 13.87; F111 3.25 3.03 11.83; F118 4.49 1.49 13.87; F121 4.50 4.55 13.82; F128 2.02 1.50 13.87; F129 0.01 3.06 15.06; Si145 2.75 4.56 17.52; Cl146 3.38 2.89 16.46; Cl147 3.79 4.54 19.26; Cl148 3.41 6.21 16.47; C149 0.95 4.58 17.78; H150 0.69 5.43 18.41; H151 0.43 4.67 16.82; H152 0.64 3.65 18.27", "saddle 1": "Mg20 0.01 1.52 13.92; Mg22 0.00 4.56 13.88; Mg42 -3.25 3.04 13.71; Mg47 3.27 3.04 13.75; Mg48 3.26 6.06 13.73; F96 2.02 4.55 13.86; F111 3.25 3.03 11.82; F118 4.49 1.51 13.91; F121 4.52 4.56 13.73; F128 2.02 1.52 13.85; F129 0.00 3.06 15.06; Si145 2.45 3.55 17.84; Cl146 2.26 1.67 17.06; Cl147 3.35 3.39 19.66; Cl148 3.78 4.55 16.61; C149 0.86 4.45 17.94; H150 1.02 5.43 18.39; H151 0.44 4.58 16.94; H152 0.16 3.88 18.56", "saddle 2": "Mg20 -0.01 1.49 13.81; Mg22 -0.01 4.60 13.84; Mg42 -3.29 3.03 13.74; Mg47 3.19 3.02 13.83; Mg48 3.26 6.07 13.71; F96 1.98 4.60 13.81; F111 3.28 3.06 11.85; F118 4.45 1.50 13.91; F121 4.45 4.55 13.94; F128 1.95 1.48 13.58; F129 0.16 3.05 15.09; Si145 0.53 2.74 17.16; Cl146 -1.40 1.96 17.00; Cl147 1.05 1.65 18.86; Cl148 2.55 2.44 16.31; C149 0.47 4.51 17.65; H150 1.44 4.78 18.08; H151 0.23 5.18 16.83; H152 -0.28 4.60 18.44", "the path's end": "Mg20 0.00 1.39 13.72; Mg22 0.00 4.67 13.69; Mg42 -3.28 3.04 13.78; Mg47 3.24 3.04 13.96; Mg48 3.26 6.05 13.72; F96 1.94 4.61 13.69; F111 3.26 3.03 11.89; F118 4.49 1.49 13.86; F121 4.49 4.58 13.84; F128 1.95 1.47 13.72; F129 -0.20 3.05 15.26; Si145 -0.71 3.12 16.83; Cl146 -2.78 3.22 16.51; Cl147 -0.34 1.36 17.71; Cl148 2.77 3.09 16.25; C149 -0.12 4.59 17.71; H150 0.94 4.45 17.93; H151 -0.25 5.48 17.10; H152 -0.68 4.69 18.64", "the deeper bound state": "Mg20 0.01 1.45 13.93; Mg22 0.00 4.63 13.94; Mg44 3.24 -3.04 13.75; Mg46 3.26 0.00 13.77; Mg47 3.24 3.04 13.71; F96 2.01 4.57 13.87; F111 3.26 3.05 11.80; F118 4.49 1.55 13.86; F121 4.47 4.56 13.92; F128 2.01 1.53 13.83; F129 3.34 -0.13 15.84; Si145 3.54 -1.10 17.13; Cl146 2.16 -0.51 18.46; Cl147 3.03 -2.98 16.45; Cl148 0.00 3.03 15.73; C149 5.26 -1.04 17.71; H150 5.91 -1.51 16.97; H151 5.58 -0.01 17.85; H152 5.34 -1.58 18.66"}, "run_times": ["search for a molecule's low forms with the learned potential OrbMol-v2, 2 runs (8 atoms): 15 to 17 s each on 8 vCPUs (AMD EPYC, Intel Xeon).", "search for the step's paths with the learned potential PET-MAD and D3(BJ) (152 atoms): 3,522 s on 16 vCPUs (Intel Xeon).", "r²SCAN+rVV10 relaxation, with the learned potential PET-MAD choosing the steps, 12 runs (144 to 152 atoms): 34 to 153 s each on 16 vCPUs (AMD EPYC, AMD EPYC 9755, Intel Xeon).", "r²SCAN+rVV10 single point, with a search for lower electronic states, 19 runs (144 to 152 atoms): 64 to 328 s each on 16 vCPUs (AMD EPYC, Intel Xeon, Intel Xeon 6975P-C).", "r²SCAN+rVV10 relaxation of a molecule in the DFT code, with the learned potential PET-MAD choosing the steps, 3 runs (8 atoms): 45 to 107 s each on 8 vCPUs (AMD EPYC, Intel Xeon).", "r²SCAN+rVV10 single point of a molecule in the DFT code, with a search for lower electronic states, 5 runs (8 atoms): 56 to 215 s each on 8 vCPUs (AMD EPYC, Intel Xeon).", "r²SCAN+rVV10 search for saddles and their ends in the DFT code, with the learned potential PET-MAD choosing the steps (152 atoms): 2,463 s on 16 vCPUs (AMD EPYC).", "rev-vdW-DF2 single point of a molecule in the DFT code, with a search for lower electronic states, 4 runs (8 atoms): 39 to 59 s each on 8 vCPUs (AMD EPYC, Intel Xeon).", "RPBE single point of a molecule in the DFT code, with a search for lower electronic states, 4 runs (8 atoms): 21 to 33 s each on 8 vCPUs (AMD EPYC, Intel Xeon).", "HSE06-D3(BJ) single point of a molecule in the DFT code, with a search for lower electronic states, 4 runs (8 atoms): 44 to 61 s each on 8 vCPUs (AMD EPYC, Intel Xeon).", "ωB97M-V single point of a molecule in the DFT code, with a search for lower electronic states, 2 runs (8 atoms): 223 to 229 s each on 8 vCPUs (AMD EPYC).", "rev-vdW-DF2 single point, with a search for lower electronic states, 4 runs (144 to 152 atoms): 40 to 191 s each on 16 vCPUs (AMD EPYC, AMD EPYC 9755, Intel Xeon).", "RPBE single point, with a search for lower electronic states, 4 runs (144 to 152 atoms): 31 to 133 s each on 16 vCPUs (AMD EPYC, Intel Xeon).", "HSE06-D3(BJ) single point, with a search for lower electronic states, 2 runs (144 atoms): 271 to 545 s each on 16 vCPUs (AMD EPYC, Intel Xeon).", "ωB97M-V single point, with a search for lower electronic states, 2 runs (144 atoms): 1,179 to 1,637 s each on 16 vCPUs (AMD EPYC, Intel Xeon).", "rev-vdW-DF2 single points on 5 structures in the DFT code, with a search for lower electronic states (152 atoms): 547 s on 16 vCPUs (Intel Xeon).", "RPBE single points on 5 structures in the DFT code, with a search for lower electronic states (152 atoms): 340 s on 16 vCPUs (Intel Xeon).", "HSE06-D3(BJ) single points on 5 structures in the DFT code, with a search for lower electronic states (152 atoms): 93 s on one H100.", "ωB97M-V single points on 5 structures in the DFT code, with a search for lower electronic states (152 atoms): 238 s on one H100.", "r²SCAN+rVV10 force constants by finite differences in the DFT code, 6 runs (144 to 152 atoms): 1,125 to 3,130 s each on 16 vCPUs (Intel Xeon, Intel Xeon 6975P-C).", "r²SCAN+rVV10 force constants by finite differences in the DFT code, 2 runs (8 atoms): 338 to 445 s each on 8 vCPUs (AMD EPYC, Intel Xeon).", "search for bound states with the learned potential PET-MAD and D3(BJ) (152 atoms): 307 s on 16 vCPUs (Intel Xeon).", "HSE06-D3(BJ) single point, with a search for lower electronic states, 2 runs (144 to 152 atoms): 17 to 22 s each on one H100.", "ωB97M-V single point, with a search for lower electronic states (152 atoms): 43 s on one H100.", "ωB97M-V single point, with a search for lower electronic states (144 atoms): 32 s on one H200.", "search for low forms with the learned potential PET-MAD and D3(BJ) (144 atoms): 1,220 s on 16 vCPUs (AMD EPYC).", "r²SCAN+rVV10 relaxation of a molecule in the DFT code, with the learned potential OrbMol-v2 choosing the steps, 2 runs (8 atoms): 35 to 36 s each on 16 vCPUs (AMD EPYC).", "a run of the DFT code that needed more memory, 2 runs (8 atoms): 96 to 100 s each on 8 vCPUs (AMD EPYC).", "ωB97M-V single point of a molecule in the DFT code, with a search for lower electronic states, 2 runs (8 atoms): 15 to 22 s each on one H200."]}